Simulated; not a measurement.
{"formula": "SrMoO4", "space_group": "I4_1/a", "property": "point defect", "of": {"defect": "interstitial O"}, "method": {"name": "HSE06 supercell at one k-point, with the atoms held where r²SCAN left them after a search in PBEsol, and corrected for its size", "program": "VASP 6.6.1, with our DFT code for the band gap and the permittivities, and pydefect 0.10.1 for the correction", "known_error": "This sort of defect wasn't checked systematically, but donors' levels deeper than 0.1 eV were 0.3 eV from measured ones on average, and anion vacancies' 0.5 eV."}, "notes": ["Charges from +2 to −2 were calculated, in a supercell of 60 atoms whose images lie 10.4 Å apart. There, at one mean-value k-point, away from Γ, VASP relaxed 16 defect structures with PBEsol, and then, with r²SCAN, the best at each charge that the defect held. A relaxation stops, often at its first step in the second functional, once it is predicted to gain under 4 meV more in the first or 8 meV in the second, and that gain is counted. One that runs out of steps may have up to 50 meV left. The size correction (after Kumagai and Oba) uses a static permittivity of 7.9 to 9.9 by axis.", "Each charge's spin was chosen in PBEsol, at a k-point that splits degenerate levels, so a higher one may be the true one. Only its likeliest places were calculated, so a lower one may have been missed. Only the nearest neighbours are listed, so longer bonds may be left out.", "The remaining notes are on the crystal's structure and ground state.", "In a wide-gap oxide of Ti, V, Nb, Ta, Mo or W, the gap in r²SCAN is typically 0 to 15% below the measured edge of absorption, by our tests."], "caution": "Some of these results are doubtful; see the notes after them.", "values": {"host_band_gap_eV": 5.25, "stable_charges": [1, 0, -1, -2], "further_charges_may_be_stable": true, "transition_levels": [{"charges": "+1/0", "above_valence_band_eV": 1.17, "below_conduction_band_eV": 4.07}, {"charges": "0/-1", "above_valence_band_eV": 3.5, "below_conduction_band_eV": 1.74}, {"charges": "-1/-2", "above_valence_band_eV": 3.54, "below_conduction_band_eV": 1.7}]}, "structure": {"origin_choice": 2, "cell": {"a": 5.411, "c": 11.984}, "sites": [["Sr", "4a", 0, 0.25, 0.125], ["Mo", "4b", 0, 0.25, 0.625], ["O", "16f", 0.1379, 0.0137, 0.7065]], "relaxed_in": "r²SCAN", "starting_structure": "a measured one from the Crystallography Open Database"}, "ground_state": {"method": "r²SCAN", "program": "our DFT code", "energy_above_hull_meV_per_atom": 0, "magnetic_order": "none"}, "notes_on_the_results": {"notes": ["VASP then ran HSE06 on five of the defect's structures and on the perfect cell, with the atoms held. Those are the states that were stable in r²SCAN or might become so, and the hybrid hasn't tested any other charge. The valence-band top is the perfect cell's highest level, moved by r²SCAN's step from its k-point to the true top, and the gap of 5.2 eV is HSE06's by our DFT code.", "The study in r²SCAN has these doubts. At a charge of +2, but for the move of the valence-band top to HSE06's, holes are bound hardly more deeply than in the perfect crystal, if at all, and may lie on the host. So that charge isn't counted. Whether a charge more positive than +1 is stable isn't known, since that turns on an energy that this method can't give. The hybrid ran only on its structures, so a level beside a charge of +2 isn't settled here either.", "As the Fermi level rises through the gap, the defect's charge goes from +1 to 0, then −1, then −2. (+1/0) lies 1.17 eV above the valence-band top and 4.07 eV below the conduction-band bottom. (0/−1) lies 3.50 eV above the valence-band top and 1.74 eV below the conduction-band bottom. (−1/−2) lies 3.54 eV above the valence-band top and 1.70 eV below the conduction-band bottom.", "Counting from the valence-band top, the study from r²SCAN's energies, in the same gap, has (+2/+1) at 0.12 eV; (+1/0) at 1.15 eV; (0/−1) at 3.22 eV; (−1/−2) at 3.45 eV. Not all of that study's levels are settled.", "At a charge of −2, it has 2 Mo at 2.03 to 2.07 Å, 1 O at 2.42 Å and 2 Sr at 2.56 to 2.84 Å, and 2 O atoms have moved 0.7 Å away from it. At a charge of −1, with one unpaired electron and 87% of the atoms' spin on two O, it has 2 Mo at 1.96 to 2.27 Å, 1 O at 2.06 Å and 1 Sr at 2.53 Å, and one O atom has moved 0.8 Å away from it. At a charge of 0, it has 1 O at 1.51 Å. At a charge of +1, with one unpaired electron and 87% of the atoms' spin on two O, it has 1 O at 1.35 Å.", "At a charge of +1, HSE06 leaves a force of 1.6 eV/Å, net of any in the perfect cell, on an atom, so that state might gain up to some tenths of an eV by relaxing.", "The charge −1 is stable by only 0.02 eV, which is within this method's error, so it may not be stable at all. In such a compound of Mo, HSE06's gap may be too wide as well as too narrow, and the levels' depths err with it.", "The remaining notes are on the crystal's structure and ground state.", "Learned potentials relaxed some other structures of this formula and put them higher, and DFT didn't calculate them, so one may still be lower."]}, "run_times": {"this_property": ["Our DFT code, r²SCAN single point (12 atoms, 75 k-points): 3 s on 4 vCPUs (AMD EPYC).", "Our DFT code, HSE06 single point with band energies (12 atoms, 32 k-points, bands at 1 k-point): 15 s on 16 vCPUs (AMD EPYC).", "Our DFT code, r²SCAN single point with band energies (12 atoms, 128 k-points, bands at 4 k-points): 11 s on 4 vCPUs (AMD EPYC).", "Our DFT code, r²SCAN DFPT Γ-point phonons, permittivity and Born charges with their ground state (12 atoms, 75 k-points, 75-point k-mesh for the density and further k-points of its own for the field's response): 11 s on 16 vCPUs (AMD EPYC).", "pydefect, finite-size charge corrections, 19 runs: 2 to 3 s each on 4 vCPUs, summing to 40 s.", "Its runs, timed or not, include those on the perfect crystal, and the semilocal search for the defect's structures."]}}